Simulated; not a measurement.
{"series": "Substitutes for Ga, and its vacancy, at the 90° Shockley partial (P core; double period) in GaP", "what_changes": "the defect", "about": "These values are gathered from the members' own records, and the series may have further members that aren't given here. A pair of members is compared in the methods that have both. The methods disagree on it if two put it in opposite orders, each by more than any stated margin, and it's otherwise too close to tell if one is within that margin. Signs are counted likewise. A percentage is null where the mean size is within the margin. Agreement between methods doesn't show that they're right.", "quantities": [{"quantity": "the binding energy at the best place found, with the Fermi level at mid-gap unless a note says otherwise, in eV (positive for attraction)", "methods_and_checks": ["Plane-wave PAW DFT, on periodic arrays of dislocations 1 to 4 nm apart. r²SCAN relaxed the structures, and the other methods are single points. This kind of calculation missed its small check against measurements. In Si, r²SCAN binds neutral O 44% and neutral B 90% more strongly than measured, and neutral Au 53% more weakly, though measurements average over sites. A weaker check of sites, mostly against images of nitride alloys, passed with 9 of 10: in eight cases in GaN, AlN and diamond (four from one experiment) r²SCAN puts the solute on the observed side of the core, as its size alone would, and in GaN it picks the dislocation that gathers more Al, but not the one that gathers more Mg. Binding energies in other hosts, and the charge levels, are unchecked."], "members": [{"member": "vacancy", "note": "Its charge is −1 at the core and −2 in the perfect crystal. In r²SCAN the clean cell would itself take up charge at that Fermi level, so the neutral line isn't the true reference there. Its record lists other doubts.", "r²SCAN": 2.05, "HSE06": 2.35, "dielectric-dependent r²SCAN hybrid": 2.16}, {"member": "Be", "note": "Its charge is −1 at the core and −1 in the perfect crystal. In r²SCAN the clean cell would itself take up charge at that Fermi level, so the neutral line isn't the true reference there. Its record lists other doubts.", "dielectric-dependent r²SCAN hybrid": 0.5}, {"member": "B", "note": "In r²SCAN the clean cell would itself take up charge at that Fermi level, so the neutral line isn't the true reference there.", "HSE06": 0.49, "dielectric-dependent r²SCAN hybrid": 0.49}, {"member": "C", "note": "Its charge is −1 at the core and +1 in the perfect crystal. The guest has left its site and is bonded to Ga, as when it changes places with a neighbour, both at the core and in the perfect crystal. In r²SCAN the clean cell would itself take up charge at that Fermi level, so the neutral line isn't the true reference there. Its record lists other doubts.", "r²SCAN": 1.74, "HSE06": 1.58, "dielectric-dependent r²SCAN hybrid": 1.72}, {"member": "Mg", "note": "Its charge is −1 at the core and −1 in the perfect crystal. In r²SCAN the clean cell would itself take up charge at that Fermi level, so the neutral line isn't the true reference there. Its record lists other doubts.", "r²SCAN": 0.91, "HSE06": 0.94, "dielectric-dependent r²SCAN hybrid": 0.94}, {"member": "Al", "note": "In r²SCAN the clean cell would itself take up charge at that Fermi level, so the neutral line isn't the true reference there.", "r²SCAN": 0.03, "HSE06": 0.02, "dielectric-dependent r²SCAN hybrid": 0.04}, {"member": "Si", "note": "Its charge is −1 at the core and +1 in the perfect crystal. In r²SCAN the clean cell would itself take up charge at that Fermi level, so the neutral line isn't the true reference there. Its record lists other doubts."}, {"member": "P", "note": "Its charge is −2 at the core and +1 in the perfect crystal. In r²SCAN the clean cell would itself take up charge at that Fermi level, so the neutral line isn't the true reference there. Its record lists other doubts.", "r²SCAN": 2.02, "HSE06": 1.73, "dielectric-dependent r²SCAN hybrid": 1.96}, {"member": "Ti", "note": "Its charge is −2 at the core and 0 in the perfect crystal. In r²SCAN the clean cell would itself take up charge at that Fermi level, so the neutral line isn't the true reference there. Its record lists other doubts."}, {"member": "Cr", "note": "Its charge is −1 at the core and −1 in the perfect crystal. In r²SCAN the clean cell would itself take up charge at that Fermi level, so the neutral line isn't the true reference there. Its record lists other doubts.", "r²SCAN": 1.38, "HSE06": 1.44}, {"member": "Mn", "note": "Its charge is −1 at the core and −1 in the perfect crystal. In r²SCAN the clean cell would itself take up charge at that Fermi level, so the neutral line isn't the true reference there. Its record lists other doubts.", "HSE06": 0.9}, {"member": "Ni", "note": "Its charge is −2 at the core and −1 in the perfect crystal. In r²SCAN the clean cell would itself take up charge at that Fermi level, so the neutral line isn't the true reference there. Its record lists other doubts."}, {"member": "Cu", "note": "Its charge is −2 at the core and −2 in the perfect crystal. In r²SCAN the clean cell would itself take up charge at that Fermi level, so the neutral line isn't the true reference there. Its record lists other doubts."}, {"member": "Zn", "note": "Its charge is −1 at the core and −1 in the perfect crystal. In r²SCAN the clean cell would itself take up charge at that Fermi level, so the neutral line isn't the true reference there. Its record lists other doubts."}, {"member": "Ge", "note": "Its charge is −1 at the core and +1 in the perfect crystal. In r²SCAN the clean cell would itself take up charge at that Fermi level, so the neutral line isn't the true reference there. Its record lists other doubts."}, {"member": "As", "note": "Its charge is −2 at the core and +1 in the perfect crystal. In r²SCAN the clean cell would itself take up charge at that Fermi level, so the neutral line isn't the true reference there. Its record lists other doubts.", "r²SCAN": 2.14, "HSE06": 1.87, "dielectric-dependent r²SCAN hybrid": 2.1}, {"member": "Cd", "note": "Its charge is −1 at the core and −1 in the perfect crystal. In r²SCAN the clean cell would itself take up charge at that Fermi level, so the neutral line isn't the true reference there. Its record lists other doubts.", "r²SCAN": 0.87, "HSE06": 0.9, "dielectric-dependent r²SCAN hybrid": 0.9}, {"member": "In", "note": "Its charge is −2 at the core and 0 in the perfect crystal. In r²SCAN the clean cell would itself take up charge at that Fermi level, so the neutral line isn't the true reference there. Its record lists other doubts."}, {"member": "Sn", "note": "Its charge is −3 at the core and +1 in the perfect crystal. In r²SCAN the clean cell would itself take up charge at that Fermi level, so the neutral line isn't the true reference there. Its record lists other doubts."}, {"member": "Au", "note": "Its charge is −2 at the core and −2 in the perfect crystal. In r²SCAN the clean cell would itself take up charge at that Fermi level, so the neutral line isn't the true reference there. Its record lists other doubts."}]}]}